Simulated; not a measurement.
{"series": "RuH2* → RuH* + H*, on the clean faces of conductors", "what_changes": "the face", "about": "These values are gathered from the members' own records, and the series may have further members that aren't given here. A pair of members is compared in the methods that have both. The methods disagree on it if two put it in opposite orders, each by more than any stated margin, and it's otherwise too close to tell if one is within that margin. Signs are counted likewise. A percentage is null where the mean size is within the margin. Agreement between methods doesn't show that they're right.", "quantities": [{"quantity": "the reaction's energy, in eV", "methods_and_checks": ["Plane-wave PAW DFT. rev-vdW-DF2 made the structures and vibrations, from starts that learned potentials proposed, and r²SCAN+rVV10, optB88-vdW and RPBE are single points on those structures. optB88-vdW is close kin to rev-vdW-DF2, so their agreement shows little, and RPBE has no dispersion, so it binds large fragments too weakly. A star marks what is adsorbed. Each fragment is alone in its cell on a clean face, where a film that grows is crowded and rough. Energies are electronic, with no zero-point energy unless they say so. Against 9 binding energies of H, O and small molecules on Ru, Rh and Ir, derived from measurements, the mean absolute error was 0.33 eV (29% of the mean size) in rev-vdW-DF2, 0.49 (43%) in r²SCAN+rVV10, 0.33 (29%) in optB88-vdW and 0.29 (25%) in RPBE. In rev-vdW-DF2, all of them were too strong. RPBE's error is mostly that of NH₃ and two alkanes, which it binds too weakly or not at all. In rev-vdW-DF2, 7 differences between them of over 0.2 eV (0.61 on average) were 25% off, and 100% had the right sign. So rev-vdW-DF2 missed our pass mark (0.2 eV and 25%, with differences under 50% off and 85% right in sign). Trends between faces are barely tested. No measured case had a halogen, a precursor or a large ligand, or was on Mo or a compound. In all 26 whole reactions that were checked against tabulated enthalpies (of metal halides, carbonyls and RuO₄), all four methods put the way from the gaseous precursor to the film too far uphill, by a mean 1.6 to 1.9 eV a molecule (47% to 57% of the mean size). Their spread doesn't show this error, and how it's shared among the steps is unknown."], "members": [{"member": "CsCl-type RuSi(110)", "rev-vdW-DF2": 0.4, "r²SCAN+rVV10": 0.43, "optB88-vdW": 0.39, "RPBE": 0.38}, {"member": "Ru(0001)", "rev-vdW-DF2": -0.14, "r²SCAN+rVV10": -0.15, "optB88-vdW": -0.11, "RPBE": -0.15}, {"member": "RuAl(100)", "rev-vdW-DF2": 0.81, "r²SCAN+rVV10": 1.01, "optB88-vdW": 0.78, "RPBE": 0.78}, {"member": "RuAl(110)", "note": "RuH2* has a moment, but r²SCAN+rVV10 would make the whole slab a magnet. So that method ran without spin, and its energy includes rev-vdW-DF2's change with spin, of -0.00 eV.", "rev-vdW-DF2": -0.21, "r²SCAN+rVV10": -0.37, "optB88-vdW": -0.22, "RPBE": -0.28}], "agreement": {"margin": 0.05, "all methods but RPBE": {"on_each_member's_sign": {"agree": 4, "disagree": 0}, "on_each_pair's_order": {"agree": 6, "disagree": 0}}, "all methods": {"on_each_member's_sign": {"agree": 4, "disagree": 0}, "on_each_pair's_order": {"agree": 6, "disagree": 0}}, "r²SCAN+rVV10 against rev-vdW-DF2": {"on_each_member's_sign": {"agree": 4, "disagree": 0}, "on_each_pair's_order": {"agree": 6, "disagree": 0}, "mean_difference": 0.015, "mean_absolute_difference_as_percent_of_the_mean_size": 25.6, "mean_absolute_difference_in_changes_between_members_as_percent_of_their_mean_size": 31.1}, "optB88-vdW against rev-vdW-DF2": {"on_each_member's_sign": {"agree": 4, "disagree": 0}, "on_each_pair's_order": {"agree": 6, "disagree": 0}, "mean_difference": -0.005, "mean_absolute_difference_as_percent_of_the_mean_size": 5.1, "mean_absolute_difference_in_changes_between_members_as_percent_of_their_mean_size": 5.0}, "RPBE against rev-vdW-DF2": {"on_each_member's_sign": {"agree": 4, "disagree": 0}, "on_each_pair's_order": {"agree": 6, "disagree": 0}, "mean_difference": -0.0325, "mean_absolute_difference_as_percent_of_the_mean_size": 8.3, "mean_absolute_difference_in_changes_between_members_as_percent_of_their_mean_size": 5.3}}}, {"quantity": "the barrier, as the rise from the reactants to the highest of them, the top and the products, in eV", "methods_and_checks": ["Plane-wave PAW DFT. rev-vdW-DF2 made the structures and vibrations, from starts that learned potentials proposed, and r²SCAN+rVV10, optB88-vdW and RPBE are single points on those structures. optB88-vdW is close kin to rev-vdW-DF2, so their agreement shows little, and RPBE has no dispersion, so it binds large fragments too weakly. A star marks what is adsorbed. Each fragment is alone in its cell on a clean face, where a film that grows is crowded and rough. Energies are electronic, with no zero-point energy unless they say so. Against 15 barriers of small molecules on Ru, Rh, Ir and NiAl, derived from measurements (three are those of functionals that match molecular beams, one of them RPBE), the mean absolute error was 0.41 eV (46% of the mean size) in rev-vdW-DF2, 0.50 (55%) in r²SCAN+rVV10, 0.35 (39%) in optB88-vdW and 0.16 (18%) in RPBE. On average rev-vdW-DF2 put the 7 from the gas 0.56 eV (77%) too low, the 5 splittings on the surface 0.29 eV (31%) too low and the 3 recombinations 0.28 eV (22%) too high. In rev-vdW-DF2, 29 differences between them of over 0.2 eV (0.87 on average) were 58% off, and 86% had the right sign. So rev-vdW-DF2 missed our pass mark (0.2 eV and 25%, with differences under 50% off and 85% right in sign). RPBE met it. Trends between faces are barely tested. No measured case had a halogen, a precursor or a large ligand, or was on Mo or a silicide. In all 26 whole reactions that were checked against tabulated enthalpies (of metal halides, carbonyls and RuO₄), all four methods put the way from the gaseous precursor to the film too far uphill, by a mean 1.6 to 1.9 eV a molecule (47% to 57% of the mean size). Their spread doesn't show this error, and how it's shared among the steps is unknown."], "members": [{"member": "CsCl-type RuSi(110)", "rev-vdW-DF2": 0.51, "r²SCAN+rVV10": 0.55, "optB88-vdW": 0.51, "RPBE": 0.51}, {"member": "Ru(0001)", "rev-vdW-DF2": 0.12, "r²SCAN+rVV10": 0.12, "optB88-vdW": 0.15, "RPBE": 0.11}, {"member": "RuAl(100)", "rev-vdW-DF2": 1.1, "r²SCAN+rVV10": 1.1, "optB88-vdW": 1.17, "RPBE": 1.18}, {"member": "RuAl(110)", "note": "RuH2* has a moment, but r²SCAN+rVV10 would make the whole slab a magnet. So that method ran without spin, and its energy includes rev-vdW-DF2's change with spin, of -0.00 eV.", "rev-vdW-DF2": 0.28, "r²SCAN+rVV10": 0.22, "optB88-vdW": 0.26, "RPBE": 0.15}], "agreement": {"margin": 0.05, "all methods but RPBE": {"on_each_member's_sign": {"agree": 4, "disagree": 0}, "on_each_pair's_order": {"agree": 6, "disagree": 0}}, "all methods": {"on_each_member's_sign": {"agree": 4, "disagree": 0}, "on_each_pair's_order": {"agree": 5, "disagree": 0, "too_close_to_tell": 1}}, "r²SCAN+rVV10 against rev-vdW-DF2": {"on_each_member's_sign": {"agree": 4, "disagree": 0}, "on_each_pair's_order": {"agree": 6, "disagree": 0}, "mean_difference": -0.005, "mean_absolute_difference_as_percent_of_the_mean_size": 5.0, "mean_absolute_difference_in_changes_between_members_as_percent_of_their_mean_size": 9.5}, "optB88-vdW against rev-vdW-DF2": {"on_each_member's_sign": {"agree": 4, "disagree": 0}, "on_each_pair's_order": {"agree": 6, "disagree": 0}, "mean_difference": 0.02, "mean_absolute_difference_as_percent_of_the_mean_size": 6.0, "mean_absolute_difference_in_changes_between_members_as_percent_of_their_mean_size": 9.5}, "RPBE against rev-vdW-DF2": {"on_each_member's_sign": {"agree": 4, "disagree": 0}, "on_each_pair's_order": {"agree": 5, "disagree": 0, "too_close_to_tell": 1}, "mean_difference": -0.015, "mean_absolute_difference_as_percent_of_the_mean_size": 10.9, "mean_absolute_difference_in_changes_between_members_as_percent_of_their_mean_size": 20.2}}}]}